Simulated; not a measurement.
{"formula": "Li3US4", "space_group": "I4/mmm", "property": "orbital make-up of the electronic states", "method": {"name": "r²SCAN, with Löwdin's projections of the states", "program": "our DFT code", "known_error": "In our tests on 61 crystals, our DFT code and VASP agreed within 0.05 eV on a centre and 1 point on a share nine times in ten, but another choice of orbitals often changes a share by 10 to 60% of itself, and typically moves a centre by 0.1 eV, or by 0.3 for an early metal's d and 0.7 for a metal's p."}, "notes": ["Our DFT code projects the states on free atoms' orbitals, made orthogonal by Löwdin's method, and our own script averages over energy, so counts and shares are approximate.", "A shell's centre is the mean energy of the middle 80% of its filled states, over all its element's atoms, and its marks are the means around their 10% and 90% points. Its count includes its share of the bonds, so a formally empty shell has one too.", "Energies are from the valence-band top, and states are counted down to −12 eV, or −17 for U 6d and S 3p. A shell may have gaps between its marks, so its centre is a mean and needn't be a level. Weight in a distant band can pull a mark far out, and the centre too.", "In reality the 5f states of U are much changed by spin–orbit coupling and by correlation, which are left out, so their figures are only a rough guide.", "The shares of the highest filled and the lowest empty state are means over any states that are degenerate with them. Those within 0.3 eV can differ, since a flatter band nearby can outweigh that state.", "The rest of the states lies in shells that aren't named, such as most elements' outer s, or in no orbital, as between the atoms. Most metals' empty p shells aren't projected on, so their neighbours' counts and shares take in part of that weight.", "The d shell of U is wide enough to take in part of the neighbours' states, so its weight in the filled states can be too high.", "The remaining notes are on the crystal's structure and ground state.", "A partly filled 5f shell has several states in r²SCAN, and a calculation can end in one that is up to 0.1 eV per atom above the lowest, with another gap and another ranking of the magnetic orders.", "The ground state's moments on uranium are the spins alone, without the orbital moments that spin–orbit coupling brings. The real moments on uranium, and their order, may be quite different, or they may vanish.", "r²SCAN puts the filled 5f levels of uranium too high and the empty ones too low, so the real gap may be much wider than r²SCAN's.", "With spin–orbit coupling a gap in r²SCAN is usually too narrow, so it needn't be nearer the real one than the gap without.", "r²SCAN can choose the wrong magnetic order, or give one to a crystal that really has none."], "caution": "The crystal's structure or ground state is in some doubt; see the notes after the results.", "values": {"filled_shells": {"U 6d": {"electrons_per_atom": 2.7, "centre_eV": null, "lower_mark_eV": null, "upper_mark_eV": -1.7}, "U 5f": {"electrons_per_atom": 2.9, "centre_eV": -0.88, "lower_mark_eV": -2.4, "upper_mark_eV": 0.0}, "S 3p": {"electrons_per_atom": 4.7, "centre_eV": -1.99, "lower_mark_eV": -3.5, "upper_mark_eV": -0.6}}, "shares_within_0.3_eV_of_the_valence_band_top_percent": {"U 5f": 76, "S 3p": 23, "the rest": 1}, "shares_within_0.3_eV_of_the_conduction_band_bottom_percent": {"U 5f": 84, "S 3p": 10, "U 6d": 2, "the rest": 4}, "shares_of_the_highest_filled_state_percent": {"U 5f": 99, "S 3p": 1}, "shares_of_the_lowest_empty_state_percent": {"U 5f": 90, "S 3p": 5, "the rest": 5}}, "structure": {"cell": {"a": 5.353, "c": 10.463}, "sites": [["Li", "2a", 0, 0, 0], ["Li", "4d", 0, 0.5, 0.25], ["U", "2b", 0, 0, 0.5], ["S", "4c", 0, 0.5, 0], ["S", "4e", 0, 0, 0.2611]], "relaxed_in": "r²SCAN", "starting_structure": "a calculated one from the Alexandria database"}, "ground_state": {"method": "r²SCAN", "program": "our DFT code", "energy_above_hull_meV_per_atom": 12, "magnetic_order": "antiferromagnetic"}, "notes_on_the_results": {"notes": ["Part of U 6d lies far down, among the s bands, which pull its lower mark down to −11.9 eV, and can pull its centre too, which comes out at −4.55 eV, so neither is given as a value.", "The remaining notes are on the crystal's structure and ground state.", "The crystal lies 12 meV per atom above another structure of this formula, one built by analogy with a form of K₃US₄, in space group P2/c."]}, "run_times": {"this_property": ["Our DFT code, r²SCAN single point with density of states (16 atoms, 4×4×4 k-mesh, 648-point k-mesh for the density of states, spin-polarised): 18 s on 16 vCPUs (AMD EPYC)."]}}